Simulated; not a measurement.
{"formula": "MnTeCl6", "space_group": "C2/m", "property": "orbital make-up of the electronic states", "method": {"name": "r²SCAN+U+rVV10 (U = 1.7 eV on Mn), with Löwdin's projections of the states", "program": "our DFT code", "known_error": "In our tests on eleven compounds of Cr to Ni, VASP's U, which acts on other orbitals than our DFT code's, gave the d states 1 to 9 points more of the valence edge, in one made the lowest empty state another band's, and moved the d states' centre up by up to 0.4 eV and the anion's p down by up to 0.6 in the five where those were compared, while another choice of orbitals often changes a share by 10 to 60% of itself."}, "notes": ["Our DFT code projects the states on free atoms' orbitals, made orthogonal by Löwdin's method, and our own script averages over energy, so counts and shares are approximate.", "A shell's centre is the mean energy of the middle 80% of its filled states, over all its element's atoms, and its marks are the means around their 10% and 90% points. Its count includes its share of the bonds, so a formally empty shell has one too.", "Energies are from the valence-band top, and states are counted down to −12 eV, or −17 for Te 5s, Te 5p and Cl 3p. A shell may have gaps between its marks, so its centre is a mean and needn't be a level. Weight in a distant band can pull a mark far out, and the centre too.", "The U lowers the filled states of the shell that it acts on and raises the empty ones, so these figures depend on its size.", "The shares of the highest filled and the lowest empty state are means over any states that are degenerate with them. Those within 0.3 eV can differ, since a flatter band nearby can outweigh that state.", "The rest of the states lies in shells that aren't named, such as most elements' outer s, or in no orbital, as between the atoms. Most metals' empty p shells aren't projected on, so their neighbours' counts and shares take in part of that weight.", "These states are calculated without spin–orbit coupling, which would split Te 5p.", "The remaining notes are on the crystal's structure and ground state.", "In our tests on five chlorides and bromides, the gap in r²SCAN with a U was up to 1.5 eV too narrow.", "With spin–orbit coupling a gap in r²SCAN+U+rVV10 is usually too narrow, so it needn't be nearer the real one than the gap without.", "r²SCAN+U+rVV10 can choose the wrong magnetic order, or give one to a crystal that really has none."], "values": {"filled_shells": {"Mn 3d": {"electrons_per_atom": 5.2, "centre_eV": -2.73, "lower_mark_eV": -3.9, "upper_mark_eV": -0.5}, "Te 5s": {"electrons_per_atom": 2.0, "centre_eV": -10.52, "lower_mark_eV": -15.8, "upper_mark_eV": -0.4}, "Te 5p": {"electrons_per_atom": 2.6, "centre_eV": null, "lower_mark_eV": null, "upper_mark_eV": -4.1}, "Cl 3p": {"electrons_per_atom": 5.4, "centre_eV": -2.13, "lower_mark_eV": -4.4, "upper_mark_eV": -0.6}}, "shares_within_0.3_eV_of_the_valence_band_top_percent": {"Cl 3p": 73, "Mn 3d": 19, "Te 5s": 7, "the rest": 1}, "shares_within_0.3_eV_of_the_conduction_band_bottom_percent": {"Te 5p": 53, "Cl 3p": 38, "Mn 3d": 2, "the rest": 7}, "shares_of_the_highest_filled_state_percent": {"Cl 3p": 80, "Te 5s": 14, "Mn 3d": 6}, "shares_of_the_lowest_empty_state_percent": {"Te 5p": 54, "Cl 3p": 36, "Mn 3d": 3, "the rest": 8}}, "structure": {"cell": {"a": 6.245, "b": 10.799, "c": 6.527, "beta": 85.46}, "sites": [["Mn", "2a", 0, 0, 0], ["Te", "2c", 0, 0, 0.5], ["Cl", "4i", 0.3173, 0, 0.2258], ["Cl", "8j", 0.1583, 0.1582, 0.7389]], "relaxed_in": "r²SCAN+U+rVV10 (U = 1.7 eV on Mn)", "starting_structure": "a calculated one from the Alexandria database"}, "ground_state": {"method": "r²SCAN+U+rVV10", "program": "our DFT code", "energy_above_hull_meV_per_atom": 87, "magnetic_order": "antiferromagnetic"}, "notes_on_the_results": {"notes": ["Part of Te 5p lies far down, among the s bands, which pull its lower mark down to −14.7 eV, and can pull its centre too, which comes out at −5.83 eV, so neither is given as a value."]}, "run_times": {"this_property": ["Our DFT code, r²SCAN+U+rVV10 single point with density of states (16 atoms, 75 k-points, 605-point k-mesh for the density of states, spin-polarised): 84 s on 16 vCPUs (Intel Xeon)."]}}